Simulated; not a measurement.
{"material": "amorphous Hf₀.₆Ta₀.₄O₁.₆N₀.₄ on 4H-SiC", "family": "amorphous insulators on GaN and silicon carbide", "design": {"channel": "4H-SiC", "host": "Hf", "guest": "Ta", "share": 0.4, "nitrogen": 0.2}, "what": "one periodic stack of amorphous Hf₀.₆Ta₀.₄O₁.₆N₀.₄ and 4H-SiC(0001), with two interfaces", "formula": "Hf19Ta13C120H24N15O60Si120", "method": "Quenched from the melt with the learned potential PET-MAD, and partly relaxed in r²SCAN with the channel's inner planes held. The barriers use this stack's line-up, HSE06 edges for the channel, and dielectric-dependent PBE0 edges for the vibrating glass. The channel is two mirrored halves, whose backs are capped with hydrogen and face each other across a gap.", "check_against_measurements": {"summary": "Barriers for holes were compared with 18 photoemission values from three groups, mostly of simple oxides on GaN. A change of insulator within one group's values was 0.63 eV off, against 1.03 eV for predicting no change, but among the metal oxides alone it was hardly better than predicting no change. Barriers for electrons failed the same check (1.6 eV off, no better than no change), and oxynitrides, the interface's own dipole and the other properties are unchecked.", "properties": {"barrier for holes": {"bar": "missed, with an error in a change of 0.63 eV, where 0.5 was allowed and predicting no change gives 1.03", "least_change_taken_as_resolved": "0.65 eV"}}, "failed": {"barrier for electrons": "an error in a change of 1.63 eV, against a bar of 0.50 and 1.60 for predicting no change"}}, "known_limit": "Against 12 measured cases on GaN and SiC, ten of this method's conduction edges were within about 0.8 eV, as often high as low. MgO's was about 3 eV too low, and that of an oxide of Al and Ti 1.5 eV too high. So a change in the barrier for electrons between insulators was no better than predicting none.", "caveats": ["By our own rule, a cell is partly crystallised if its cations' strongest Bragg peak is over half a perfect crystal's. Glassy ones have 0.15 to 0.4 of it, and some lie between.", "The hybrid's gaps of these glasses can miss those of real films by about 2 eV either way. Silica's is 9.9 eV against a measured 8.9 (Afanas'ev and Stesmans, 2000), and MgO's barriers on GaN are 2.3 eV for holes and 0.1 for electrons, against a measured 1.2 and 2.8 (Supardan and colleagues, 2019)."], "against_photoemission": "This very pair wasn't compared. In the check's HfO₂ on 4H-SiC, the insulator's conduction edge over the channel's valence edge is 0.23 eV above one group's measured value, and the barrier for holes is 0.57 eV above one group's measured value. Nitrogen moves the valence edge, and this design may miss by another amount.", "quench_ps": 13.8, "partly_crystallised": false, "strongest_bragg_peak_of_the_cations": 0.247, "barriers_ev": {"electrons": -0.316, "holes": 1.598}, "r2scan_gap_at_one_k_point_ev": 1.851, "largest_force_left_ev_angstrom": 0.052, "structure_from_learned_potential": {"lattice_angstrom": [[9.228, 5.328, 0.0], [-9.228, 5.328, 0.0], [0.0, 0.0, 43.688]], "sites_fractional": [["Si", 0.9986, 0.5023, 0.6265], ["Si", 0.1647, 0.8377, 0.6287], ["Si", 0.9931, 0.9991, 0.627], ["Si", 0.1657, 0.3405, 0.6291], ["Si", 0.332, 0.6672, 0.6265], ["Si", 0.3363, 0.1685, 0.6278], ["Si", 0.4971, 0.4975, 0.6302], ["Si", 0.6657, 0.8339, 0.6288], ["Si", 0.5001, 0.0023, 0.6273], ["Si", 0.6662, 0.3335, 0.6265], ["Si", 0.8314, 0.6641, 0.6279], ["Si", 0.8332, 0.1673, 0.6278], ["C", 0.1654, 0.6699, 0.6133], ["C", 0.3329, 0.0014, 0.6133], ["C", 0.1664, 0.169, 0.6152], ["C", 0.3337, 0.5012, 0.6131], ["C", 0.4995, 0.8349, 0.6136], ["C", 0.4998, 0.3339, 0.6131], ["C", 0.6645, 0.6653, 0.6141], ["C", 0.83, 1.0, 0.6122], ["C", 0.6661, 0.1674, 0.6129], ["C", 0.832, 0.4995, 0.6126], ["C", 0.9974, 0.8334, 0.6133], ["C", 0.9992, 0.3357, 0.6131], ["Si", 0.1663, 0.6673, 0.5698], ["Si", 0.3331, 0.0003, 0.5699], ["Si", 0.1668, 0.1674, 0.5706], ["Si", 0.3337, 0.5001, 0.5701], ["Si", 0.5003, 0.8337, 0.57], ["Si", 0.4998, 0.3337, 0.5699], ["Si", 0.666, 0.6664, 0.5706], ["Si", 0.8324, 0.9995, 0.5696], ["Si", 0.6666, 0.1666, 0.5697], ["Si", 0.8329, 0.4998, 0.5695], ["Si", 0.9992, 0.8332, 0.57], ["Si", 0.0, 0.3337, 0.5699], ["C", 0.1667, 0.5, 0.5553], ["C", 0.3333, 0.8333, 0.5553], ["C", 0.1667, 1.0, 0.5553], ["C", 0.3333, 0.3333, 0.5553], ["C", 0.5, 0.6667, 0.5553], ["C", 0.5, 0.1667, 0.5553], ["C", 0.6667, 0.5, 0.5553], ["C", 0.8333, 0.8333, 0.5553], ["C", 0.6667, 1.0, 0.5553], ["C", 0.8333, 0.3333, 0.5553], ["C", 0.0, 0.6667, 0.5553], ["C", 0.0, 0.1667, 0.5553], ["Si", 0.1667, 0.5, 0.512], ["Si", 0.3333, 0.8333, 0.512], ["Si", 0.1667, 1.0, 0.512], ["Si", 0.3333, 0.3333, 0.512], ["Si", 0.5, 0.6667, 0.512], ["Si", 0.5, 0.1667, 0.512], ["Si", 0.6667, 0.5, 0.512], ["Si", 0.8333, 0.8333, 0.512], ["Si", 0.6667, 1.0, 0.512], ["Si", 0.8333, 0.3333, 0.512], ["Si", 0.0, 0.6667, 0.512], ["Si", 0.0, 0.1667, 0.512], ["C", 0.1667, 0.6667, 0.4976], ["C", 0.3333, 0.0, 0.4976], ["C", 0.1667, 0.1667, 0.4976], ["C", 0.3333, 0.5, 0.4976], ["C", 0.5, 0.8333, 0.4976], ["C", 0.5, 0.3333, 0.4976], ["C", 0.6667, 0.6667, 0.4976], ["C", 0.8333, 0.0, 0.4976], ["C", 0.6667, 0.1667, 0.4976], ["C", 0.8333, 0.5, 0.4976], ["C", 0.0, 0.8333, 0.4976], ["C", 0.0, 0.3333, 0.4976], ["Si", 0.1667, 0.6667, 0.4544], ["Si", 0.3333, 0.0, 0.4544], ["Si", 0.1667, 0.1667, 0.4544], ["Si", 0.3333, 0.5, 0.4544], ["Si", 0.5, 0.8333, 0.4544], ["Si", 0.5, 0.3333, 0.4544], ["Si", 0.6667, 0.6667, 0.4544], ["Si", 0.8333, 0.0, 0.4544], ["Si", 0.6667, 0.1667, 0.4544], ["Si", 0.8333, 0.5, 0.4544], ["Si", 0.0, 0.8333, 0.4544], ["Si", 0.0, 0.3333, 0.4544], ["C", 1.0, 0.5, 0.4401], ["C", 0.1667, 0.8333, 0.4401], ["C", 0.0, 0.0, 0.4401], ["C", 0.1667, 0.3333, 0.4401], ["C", 0.3333, 0.6667, 0.4401], ["C", 0.3333, 0.1667, 0.4401], ["C", 0.5, 0.5, 0.4401], ["C", 0.6667, 0.8333, 0.4401], ["C", 0.5, 1.0, 0.4401], ["C", 0.6667, 0.3333, 0.4401], ["C", 0.8333, 0.6667, 0.4401], ["C", 0.8333, 0.1667, 0.4401], ["Si", 1.0, 0.5, 0.3967], ["Si", 0.1667, 0.8333, 0.3967], ["Si", 0.0, 0.0, 0.3967], ["Si", 0.1667, 0.3333, 0.3967], ["Si", 0.3333, 0.6667, 0.3967], ["Si", 0.3333, 0.1667, 0.3967], ["Si", 0.5, 0.5, 0.3967], ["Si", 0.6667, 0.8333, 0.3967], ["Si", 0.5, 1.0, 0.3967], ["Si", 0.6667, 0.3333, 0.3967], ["Si", 0.8333, 0.6667, 0.3967], ["Si", 0.8333, 0.1667, 0.3967], ["C", 0.1667, 0.6667, 0.3823], ["C", 0.3333, 0.0, 0.3823], ["C", 0.1667, 0.1667, 0.3823], ["C", 0.3333, 0.5, 0.3823], ["C", 0.5, 0.8333, 0.3823], ["C", 0.5, 0.3333, 0.3823], ["C", 0.6667, 0.6667, 0.3823], ["C", 0.8333, 0.0, 0.3823], ["C", 0.6667, 0.1667, 0.3823], ["C", 0.8333, 0.5, 0.3823], ["C", 0.0, 0.8333, 0.3823], ["C", 0.0, 0.3333, 0.3823], ["H", 0.1667, 0.6667, 0.3578], ["H", 0.3333, 0.0, 0.3578], ["H", 0.1667, 0.1667, 0.3578], ["H", 0.3333, 0.5, 0.3578], ["H", 0.5, 0.8333, 0.3578], ["H", 0.5, 0.3333, 0.3578], ["H", 0.6667, 0.6667, 0.3578], ["H", 0.8333, 0.0, 0.3578], ["H", 0.6667, 0.1667, 0.3578], ["H", 0.8333, 0.5, 0.3578], ["H", 0.0, 0.8333, 0.3578], ["H", 0.0, 0.3333, 0.3578], ["Si", 0.007, 0.5025, 0.002], ["Si", 0.1748, 0.8348, 0.9985], ["Si", 0.0067, 0.0031, 0.9982], ["Si", 0.1701, 0.3386, 0.9995], ["Si", 0.3422, 0.6722, 0.999], ["Si", 0.3386, 0.1678, 0.9999], ["Si", 0.504, 0.5006, 0.0012], ["Si", 0.6764, 0.8356, 0.9973], ["Si", 0.5108, 0.0062, 0.001], ["Si", 0.6719, 0.3378, 0.0027], ["Si", 0.8395, 0.6683, 0.0015], ["Si", 0.8419, 0.1718, 0.9987], ["C", 0.1739, 0.6699, 0.0142], ["C", 0.3384, 0.0013, 0.0142], ["C", 0.1721, 0.171, 0.0131], ["C", 0.3376, 0.5033, 0.0137], ["C", 0.5093, 0.8366, 0.0136], ["C", 0.5019, 0.3338, 0.0152], ["C", 0.6722, 0.6688, 0.0142], ["C", 0.8391, 0.0027, 0.0129], ["C", 0.6756, 0.1716, 0.015], ["C", 0.8401, 0.5035, 0.0154], ["C", 0.0069, 0.8359, 0.0135], ["C", 0.0044, 0.3356, 0.015], ["Si", 0.1683, 0.6677, 0.0575], ["Si", 0.3337, 0.9999, 0.0575], ["Si", 0.1674, 0.1674, 0.0571], ["Si", 0.3337, 0.5006, 0.0573], ["Si", 0.502, 0.8338, 0.0571], ["Si", 0.4995, 0.3328, 0.0581], ["Si", 0.6677, 0.6677, 0.0576], ["Si", 0.834, 0.0003, 0.0567], ["Si", 0.6685, 0.1671, 0.0579], ["Si", 0.8346, 0.5007, 0.0584], ["Si", 0.0014, 0.8341, 0.0572], ["Si", 0.0004, 0.3332, 0.0579], ["C", 0.1667, 0.5, 0.0719], ["C", 0.3333, 0.8333, 0.0719], ["C", 0.1667, 1.0, 0.0719], ["C", 0.3333, 0.3333, 0.0719], ["C", 0.5, 0.6667, 0.0719], ["C", 0.5, 0.1667, 0.0719], ["C", 0.6667, 0.5, 0.0719], ["C", 0.8333, 0.8333, 0.0719], ["C", 0.6667, 1.0, 0.0719], ["C", 0.8333, 0.3333, 0.0719], ["C", 0.0, 0.6667, 0.0719], ["C", 0.0, 0.1667, 0.0719], ["Si", 0.1667, 0.5, 0.1153], ["Si", 0.3333, 0.8333, 0.1153], ["Si", 0.1667, 1.0, 0.1153], ["Si", 0.3333, 0.3333, 0.1153], ["Si", 0.5, 0.6667, 0.1153], ["Si", 0.5, 0.1667, 0.1153], ["Si", 0.6667, 0.5, 0.1153], ["Si", 0.8333, 0.8333, 0.1153], ["Si", 0.6667, 1.0, 0.1153], ["Si", 0.8333, 0.3333, 0.1153], ["Si", 0.0, 0.6667, 0.1153], ["Si", 0.0, 0.1667, 0.1153], ["C", 0.1667, 0.6667, 0.1297], ["C", 0.3333, 0.0, 0.1297], ["C", 0.1667, 0.1667, 0.1297], ["C", 0.3333, 0.5, 0.1297], ["C", 0.5, 0.8333, 0.1297], ["C", 0.5, 0.3333, 0.1297], ["C", 0.6667, 0.6667, 0.1297], ["C", 0.8333, 0.0, 0.1297], ["C", 0.6667, 0.1667, 0.1297], ["C", 0.8333, 0.5, 0.1297], ["C", 0.0, 0.8333, 0.1297], ["C", 0.0, 0.3333, 0.1297], ["Si", 0.1667, 0.6667, 0.1729], ["Si", 0.3333, 0.0, 0.1729], ["Si", 0.1667, 0.1667, 0.1729], ["Si", 0.3333, 0.5, 0.1729], ["Si", 0.5, 0.8333, 0.1729], ["Si", 0.5, 0.3333, 0.1729], ["Si", 0.6667, 0.6667, 0.1729], ["Si", 0.8333, 0.0, 0.1729], ["Si", 0.6667, 0.1667, 0.1729], ["Si", 0.8333, 0.5, 0.1729], ["Si", 0.0, 0.8333, 0.1729], ["Si", 0.0, 0.3333, 0.1729], ["C", 1.0, 0.5, 0.1872], ["C", 0.1667, 0.8333, 0.1872], ["C", 0.0, 0.0, 0.1872], ["C", 0.1667, 0.3333, 0.1872], ["C", 0.3333, 0.6667, 0.1872], ["C", 0.3333, 0.1667, 0.1872], ["C", 0.5, 0.5, 0.1872], ["C", 0.6667, 0.8333, 0.1872], ["C", 0.5, 1.0, 0.1872], ["C", 0.6667, 0.3333, 0.1872], ["C", 0.8333, 0.6667, 0.1872], ["C", 0.8333, 0.1667, 0.1872], ["Si", 1.0, 0.5, 0.2305], ["Si", 0.1667, 0.8333, 0.2305], ["Si", 0.0, 0.0, 0.2305], ["Si", 0.1667, 0.3333, 0.2305], ["Si", 0.3333, 0.6667, 0.2305], ["Si", 0.3333, 0.1667, 0.2305], ["Si", 0.5, 0.5, 0.2305], ["Si", 0.6667, 0.8333, 0.2305], ["Si", 0.5, 1.0, 0.2305], ["Si", 0.6667, 0.3333, 0.2305], ["Si", 0.8333, 0.6667, 0.2305], ["Si", 0.8333, 0.1667, 0.2305], ["C", 0.1667, 0.6667, 0.245], ["C", 0.3333, 0.0, 0.245], ["C", 0.1667, 0.1667, 0.245], ["C", 0.3333, 0.5, 0.245], ["C", 0.5, 0.8333, 0.245], ["C", 0.5, 0.3333, 0.245], ["C", 0.6667, 0.6667, 0.245], ["C", 0.8333, 0.0, 0.245], ["C", 0.6667, 0.1667, 0.245], ["C", 0.8333, 0.5, 0.245], ["C", 0.0, 0.8333, 0.245], ["C", 0.0, 0.3333, 0.245], ["H", 0.1667, 0.6667, 0.2695], ["H", 0.3333, 0.0, 0.2695], ["H", 0.1667, 0.1667, 0.2695], ["H", 0.3333, 0.5, 0.2695], ["H", 0.5, 0.8333, 0.2695], ["H", 0.5, 0.3333, 0.2695], ["H", 0.6667, 0.6667, 0.2695], ["H", 0.8333, 0.0, 0.2695], ["H", 0.6667, 0.1667, 0.2695], ["H", 0.8333, 0.5, 0.2695], ["H", 0.0, 0.8333, 0.2695], ["H", 0.0, 0.3333, 0.2695], ["O", 0.5773, 0.7189, 0.8017], ["O", 0.5712, 0.4015, 0.8523], ["Ta", 0.1514, 0.5137, 0.6947], ["O", 0.2268, 0.7859, 0.807], ["Ta", 0.214, 0.3643, 0.8157], ["O", 0.0228, 0.7172, 0.8453], ["O", 0.6642, 0.3442, 0.9657], ["O", 0.3218, 0.669, 0.6641], ["O", 0.6873, 0.2518, 0.7168], ["O", 0.2024, 0.4509, 0.905], ["O", 0.952, 0.1973, 0.903], ["Ta", 0.7637, 0.8978, 0.8107], ["O", 0.7392, 0.7145, 0.8428], ["N", 0.3601, 0.0401, 0.8496], ["Ta", 0.0124, 0.3463, 0.9347], ["O", 0.2083, 0.4059, 0.7262], ["O", 0.9967, 0.5102, 0.6649], ["O", 0.6517, 0.4924, 0.7901], ["O", 0.8284, 0.6452, 0.6653], ["Hf", 0.0275, 0.5761, 0.8137], ["N", 0.0293, 0.0068, 0.9595], ["O", 0.8755, 0.1386, 0.7338], ["Hf", 0.8853, 0.7253, 0.7523], ["O", 0.2612, 0.6821, 0.7178], ["O", 0.6463, 0.9614, 0.7162], ["O", 0.4968, 0.0102, 0.6654], ["Hf", 0.3017, 0.3223, 0.6958], ["O", 0.5262, 0.6365, 0.9036], ["N", 0.9792, 0.4476, 0.7218], ["Hf", 0.7499, 0.3967, 0.8825], ["N", 0.7627, 0.5537, 0.7218], ["Hf", 0.8293, 0.216, 0.8256], ["Ta", 0.3555, 0.5965, 0.8854], ["Hf", 0.3784, 0.2086, 0.8771], ["O", 0.8853, 0.8679, 0.7859], ["O", 0.0094, 0.5038, 0.9637], ["Hf", 0.6429, 0.0738, 0.7533], ["O", 0.9546, 0.478, 0.9085], ["Ta", 0.1721, 0.0126, 0.9348], ["Ta", 0.0429, 0.1318, 0.8705], ["O", 0.1141, 0.2454, 0.7843], ["Ta", 0.4929, 0.9887, 0.8695], ["O", 0.6007, 0.2069, 0.7786], ["O", 0.9413, 0.6281, 0.7833], ["Hf", 0.3764, 0.8566, 0.9357], ["O", 0.344, 0.1581, 0.9615], ["O", 0.3974, 0.401, 0.7992], ["Ta", 0.8239, 0.4474, 0.6984], ["Hf", 0.6568, 0.6395, 0.9367], ["Hf", 0.9868, 0.6522, 0.9337], ["O", 0.8805, 0.9347, 0.8961], ["N", 0.5228, 0.0255, 0.9621], ["Hf", 0.918, 0.7855, 0.8709], ["N", 0.3962, 0.0443, 0.9084], ["N", 0.8334, 0.1542, 0.6663], ["O", 0.4905, 0.8578, 0.8401], ["Ta", 0.5536, 0.1934, 0.9364], ["O", 0.8383, 0.6548, 0.9627], ["O", 0.1604, 0.1217, 0.7105], ["Hf", 0.0186, 0.3163, 0.7518], ["O", 0.8573, 0.8492, 0.7151], ["O", 0.3256, 0.7554, 0.8917], ["N", 0.1816, 0.8297, 0.9579], ["O", 0.865, 0.4216, 0.8439], ["O", 0.6686, 0.3273, 0.6648], ["O", 0.7167, 0.2401, 0.9126], ["Hf", 0.6574, 0.65, 0.6927], ["O", 0.3561, 0.1754, 0.6665], ["O", 0.0461, 0.9733, 0.8463], ["O", 0.5411, 0.3373, 0.9076], ["O", 0.0755, 0.8222, 0.7356], ["Hf", 0.4594, 0.8022, 0.6998], ["O", 0.2405, 0.2438, 0.8474], ["O", 0.0647, 0.8308, 0.907], ["O", 0.5153, 0.669, 0.7188], ["Hf", 0.0718, 0.9217, 0.698], ["O", 0.3504, 0.6901, 0.9616], ["Hf", 0.4703, 0.2778, 0.7712], ["O", 0.1615, 0.8546, 0.6657], ["O", 0.1574, 0.3541, 0.9621], ["O", 0.9708, 0.9872, 0.6645], ["N", 0.6931, 0.8284, 0.9574], ["O", 0.4772, 0.8811, 0.7668], ["Ta", 0.5035, 0.1616, 0.6948], ["O", 0.6596, 0.1646, 0.8567], ["O", 0.2154, 0.5417, 0.8026], ["O", 0.2976, 0.1055, 0.7881], ["Ta", 0.8225, 0.0153, 0.6925], ["O", 0.4373, 0.0114, 0.7213], ["N", 0.4907, 0.4825, 0.6692], ["Ta", 0.5809, 0.5399, 0.8228], ["O", 0.3845, 0.5393, 0.8462], ["O", 0.5918, 0.9457, 0.9053], ["Hf", 0.7801, 0.0043, 0.9266], ["O", 0.0427, 0.2955, 0.8446], ["O", 0.9379, 0.361, 0.7912], ["Hf", 0.3983, 0.755, 0.8003], ["O", 0.4485, 0.2785, 0.7247], ["N", 0.8624, 0.1871, 0.9589], ["O", 0.8446, 0.0384, 0.8451], ["N", 0.7446, 0.047, 0.7924], ["O", 0.7982, 0.6052, 0.9025], ["N", 0.1848, 0.1416, 0.9007], ["Hf", 0.201, 0.9538, 0.8188], ["N", 0.1708, 0.3651, 0.6679], ["O", 0.5111, 0.5019, 0.9638], ["N", 0.6629, 0.8325, 0.6685]]}, "structure_after_r2scan": {"lattice_angstrom": [[9.228, 5.328, 0.0], [-9.228, 5.328, 0.0], [0.0, 0.0, 43.688]], "sites_fractional": [["Si", 0.9958, 0.5002, 0.6262], ["Si", 0.1624, 0.8359, 0.6281], ["Si", 0.9906, 0.9968, 0.6268], ["Si", 0.1639, 0.3388, 0.6287], ["Si", 0.3289, 0.6653, 0.6263], ["Si", 0.3336, 0.1667, 0.6273], ["Si", 0.4941, 0.4946, 0.6295], ["Si", 0.6624, 0.8318, 0.6286], ["Si", 0.4975, 0.0007, 0.6269], ["Si", 0.6634, 0.3311, 0.6261], ["Si", 0.8296, 0.6627, 0.6277], ["Si", 0.8311, 0.1651, 0.6276], ["C", 0.1629, 0.6681, 0.6133], ["C", 0.3305, 0.9998, 0.6131], ["C", 0.1639, 0.1669, 0.6152], ["C", 0.3317, 0.5002, 0.6129], ["C", 0.4967, 0.8332, 0.6135], ["C", 0.4976, 0.3319, 0.6128], ["C", 0.6626, 0.664, 0.6142], ["C", 0.828, 0.998, 0.6122], ["C", 0.6644, 0.1656, 0.6128], ["C", 0.8297, 0.4979, 0.6126], ["C", 0.9954, 0.8318, 0.6131], ["C", 0.997, 0.3339, 0.613], ["Si", 0.1659, 0.667, 0.5698], ["Si", 0.3328, 1.0, 0.5698], ["Si", 0.1663, 0.1669, 0.5705], ["Si", 0.3334, 0.4999, 0.57], ["Si", 0.4998, 0.8333, 0.5699], ["Si", 0.4996, 0.3332, 0.5697], ["Si", 0.6657, 0.6662, 0.5705], ["Si", 0.832, 0.9991, 0.5696], ["Si", 0.6664, 0.1663, 0.5696], ["Si", 0.8325, 0.4995, 0.5694], ["Si", 0.9988, 0.8328, 0.5699], ["Si", 0.9996, 0.3333, 0.5699], ["C", 0.1667, 0.5, 0.5553], ["C", 0.3333, 0.8333, 0.5553], ["C", 0.1667, 1.0, 0.5553], ["C", 0.3333, 0.3333, 0.5553], ["C", 0.5, 0.6667, 0.5553], ["C", 0.5, 0.1667, 0.5553], ["C", 0.6667, 0.5, 0.5553], ["C", 0.8333, 0.8333, 0.5553], ["C", 0.6667, 1.0, 0.5553], ["C", 0.8333, 0.3333, 0.5553], ["C", 0.0, 0.6667, 0.5553], ["C", 0.0, 0.1667, 0.5553], ["Si", 0.1667, 0.5, 0.512], ["Si", 0.3333, 0.8333, 0.512], ["Si", 0.1667, 1.0, 0.512], ["Si", 0.3333, 0.3333, 0.512], ["Si", 0.5, 0.6667, 0.512], ["Si", 0.5, 0.1667, 0.512], ["Si", 0.6667, 0.5, 0.512], ["Si", 0.8333, 0.8333, 0.512], ["Si", 0.6667, 1.0, 0.512], ["Si", 0.8333, 0.3333, 0.512], ["Si", 0.0, 0.6667, 0.512], ["Si", 0.0, 0.1667, 0.512], ["C", 0.1667, 0.6667, 0.4976], ["C", 0.3333, 0.0, 0.4976], ["C", 0.1667, 0.1667, 0.4976], ["C", 0.3333, 0.5, 0.4976], ["C", 0.5, 0.8333, 0.4976], ["C", 0.5, 0.3333, 0.4976], ["C", 0.6667, 0.6667, 0.4976], ["C", 0.8333, 0.0, 0.4976], ["C", 0.6667, 0.1667, 0.4976], ["C", 0.8333, 0.5, 0.4976], ["C", 0.0, 0.8333, 0.4976], ["C", 0.0, 0.3333, 0.4976], ["Si", 0.1667, 0.6667, 0.4544], ["Si", 0.3333, 0.0, 0.4544], ["Si", 0.1667, 0.1667, 0.4544], ["Si", 0.3333, 0.5, 0.4544], ["Si", 0.5, 0.8333, 0.4544], ["Si", 0.5, 0.3333, 0.4544], ["Si", 0.6667, 0.6667, 0.4544], ["Si", 0.8333, 0.0, 0.4544], ["Si", 0.6667, 0.1667, 0.4544], ["Si", 0.8333, 0.5, 0.4544], ["Si", 0.0, 0.8333, 0.4544], ["Si", 0.0, 0.3333, 0.4544], ["C", 1.0, 0.5, 0.4401], ["C", 0.1667, 0.8333, 0.4401], ["C", 0.0, 0.0, 0.4401], ["C", 0.1667, 0.3333, 0.4401], ["C", 0.3333, 0.6667, 0.4401], ["C", 0.3333, 0.1667, 0.4401], ["C", 0.5, 0.5, 0.4401], ["C", 0.6667, 0.8333, 0.4401], ["C", 0.5, 1.0, 0.4401], ["C", 0.6667, 0.3333, 0.4401], ["C", 0.8333, 0.6667, 0.4401], ["C", 0.8333, 0.1667, 0.4401], ["Si", 1.0, 0.5, 0.3967], ["Si", 0.1667, 0.8333, 0.3967], ["Si", 0.0, 0.0, 0.3967], ["Si", 0.1667, 0.3333, 0.3967], ["Si", 0.3333, 0.6667, 0.3967], ["Si", 0.3333, 0.1667, 0.3967], ["Si", 0.5, 0.5, 0.3967], ["Si", 0.6667, 0.8333, 0.3967], ["Si", 0.5, 1.0, 0.3967], ["Si", 0.6667, 0.3333, 0.3967], ["Si", 0.8333, 0.6667, 0.3967], ["Si", 0.8333, 0.1667, 0.3967], ["C", 0.1667, 0.6667, 0.3823], ["C", 0.3333, 0.0, 0.3823], ["C", 0.1667, 0.1667, 0.3823], ["C", 0.3333, 0.5, 0.3823], ["C", 0.5, 0.8333, 0.3823], ["C", 0.5, 0.3333, 0.3823], ["C", 0.6667, 0.6667, 0.3823], ["C", 0.8333, 0.0, 0.3823], ["C", 0.6667, 0.1667, 0.3823], ["C", 0.8333, 0.5, 0.3823], ["C", 0.0, 0.8333, 0.3823], ["C", 0.0, 0.3333, 0.3823], ["H", 0.1667, 0.6667, 0.3578], ["H", 0.3333, 0.0, 0.3578], ["H", 0.1667, 0.1667, 0.3578], ["H", 0.3333, 0.5, 0.3578], ["H", 0.5, 0.8333, 0.3578], ["H", 0.5, 0.3333, 0.3578], ["H", 0.6667, 0.6667, 0.3578], ["H", 0.8333, 0.0, 0.3578], ["H", 0.6667, 0.1667, 0.3578], ["H", 0.8333, 0.5, 0.3578], ["H", 0.0, 0.8333, 0.3578], ["H", 0.0, 0.3333, 0.3578], ["Si", 0.0042, 0.4995, 0.0018], ["Si", 0.17, 0.8306, 0.9983], ["Si", 0.0038, 0.0001, 0.9985], ["Si", 0.1674, 0.3356, 0.9996], ["Si", 0.3384, 0.6686, 0.9991], ["Si", 0.3351, 0.1649, 0.9998], ["Si", 0.5018, 0.4985, 0.0008], ["Si", 0.6726, 0.834, 0.9972], ["Si", 0.5066, 0.0022, 0.0005], ["Si", 0.6684, 0.3339, 0.0021], ["Si", 0.836, 0.6655, 0.0014], ["Si", 0.8382, 0.1683, 0.9989], ["C", 0.1707, 0.6667, 0.0142], ["C", 0.3351, 0.9986, 0.0139], ["C", 0.1698, 0.1688, 0.0132], ["C", 0.3355, 0.5007, 0.0135], ["C", 0.5056, 0.8338, 0.0136], ["C", 0.4997, 0.3317, 0.0149], ["C", 0.6695, 0.6669, 0.0141], ["C", 0.8366, 0.0003, 0.013], ["C", 0.6719, 0.1684, 0.0147], ["C", 0.8369, 0.5003, 0.0149], ["C", 0.0034, 0.8326, 0.0136], ["C", 0.002, 0.3332, 0.015], ["Si", 0.1677, 0.6672, 0.0575], ["Si", 0.3331, 0.9993, 0.0573], ["Si", 0.1671, 0.1672, 0.0571], ["Si", 0.3334, 0.5001, 0.0573], ["Si", 0.5014, 0.8334, 0.0571], ["Si", 0.4991, 0.3325, 0.0579], ["Si", 0.6672, 0.6674, 0.0575], ["Si", 0.8335, 0.9998, 0.0568], ["Si", 0.6678, 0.1666, 0.0577], ["Si", 0.834, 0.5, 0.0581], ["Si", 0.0008, 0.8333, 0.0572], ["Si", 1.0, 0.3328, 0.0579], ["C", 0.1667, 0.5, 0.0719], ["C", 0.3333, 0.8333, 0.0719], ["C", 0.1667, 1.0, 0.0719], ["C", 0.3333, 0.3333, 0.0719], ["C", 0.5, 0.6667, 0.0719], ["C", 0.5, 0.1667, 0.0719], ["C", 0.6667, 0.5, 0.0719], ["C", 0.8333, 0.8333, 0.0719], ["C", 0.6667, 1.0, 0.0719], ["C", 0.8333, 0.3333, 0.0719], ["C", 0.0, 0.6667, 0.0719], ["C", 0.0, 0.1667, 0.0719], ["Si", 0.1667, 0.5, 0.1153], ["Si", 0.3333, 0.8333, 0.1153], ["Si", 0.1667, 1.0, 0.1153], ["Si", 0.3333, 0.3333, 0.1153], ["Si", 0.5, 0.6667, 0.1153], ["Si", 0.5, 0.1667, 0.1153], ["Si", 0.6667, 0.5, 0.1153], ["Si", 0.8333, 0.8333, 0.1153], ["Si", 0.6667, 1.0, 0.1153], ["Si", 0.8333, 0.3333, 0.1153], ["Si", 0.0, 0.6667, 0.1153], ["Si", 0.0, 0.1667, 0.1153], ["C", 0.1667, 0.6667, 0.1297], ["C", 0.3333, 0.0, 0.1297], ["C", 0.1667, 0.1667, 0.1297], ["C", 0.3333, 0.5, 0.1297], ["C", 0.5, 0.8333, 0.1297], ["C", 0.5, 0.3333, 0.1297], ["C", 0.6667, 0.6667, 0.1297], ["C", 0.8333, 0.0, 0.1297], ["C", 0.6667, 0.1667, 0.1297], ["C", 0.8333, 0.5, 0.1297], ["C", 0.0, 0.8333, 0.1297], ["C", 0.0, 0.3333, 0.1297], ["Si", 0.1667, 0.6667, 0.1729], ["Si", 0.3333, 0.0, 0.1729], ["Si", 0.1667, 0.1667, 0.1729], ["Si", 0.3333, 0.5, 0.1729], ["Si", 0.5, 0.8333, 0.1729], ["Si", 0.5, 0.3333, 0.1729], ["Si", 0.6667, 0.6667, 0.1729], ["Si", 0.8333, 0.0, 0.1729], ["Si", 0.6667, 0.1667, 0.1729], ["Si", 0.8333, 0.5, 0.1729], ["Si", 0.0, 0.8333, 0.1729], ["Si", 0.0, 0.3333, 0.1729], ["C", 1.0, 0.5, 0.1872], ["C", 0.1667, 0.8333, 0.1872], ["C", 0.0, 0.0, 0.1872], ["C", 0.1667, 0.3333, 0.1872], ["C", 0.3333, 0.6667, 0.1872], ["C", 0.3333, 0.1667, 0.1872], ["C", 0.5, 0.5, 0.1872], ["C", 0.6667, 0.8333, 0.1872], ["C", 0.5, 1.0, 0.1872], ["C", 0.6667, 0.3333, 0.1872], ["C", 0.8333, 0.6667, 0.1872], ["C", 0.8333, 0.1667, 0.1872], ["Si", 1.0, 0.5, 0.2305], ["Si", 0.1667, 0.8333, 0.2305], ["Si", 0.0, 0.0, 0.2305], ["Si", 0.1667, 0.3333, 0.2305], ["Si", 0.3333, 0.6667, 0.2305], ["Si", 0.3333, 0.1667, 0.2305], ["Si", 0.5, 0.5, 0.2305], ["Si", 0.6667, 0.8333, 0.2305], ["Si", 0.5, 1.0, 0.2305], ["Si", 0.6667, 0.3333, 0.2305], ["Si", 0.8333, 0.6667, 0.2305], ["Si", 0.8333, 0.1667, 0.2305], ["C", 0.1667, 0.6667, 0.245], ["C", 0.3333, 0.0, 0.245], ["C", 0.1667, 0.1667, 0.245], ["C", 0.3333, 0.5, 0.245], ["C", 0.5, 0.8333, 0.245], ["C", 0.5, 0.3333, 0.245], ["C", 0.6667, 0.6667, 0.245], ["C", 0.8333, 0.0, 0.245], ["C", 0.6667, 0.1667, 0.245], ["C", 0.8333, 0.5, 0.245], ["C", 0.0, 0.8333, 0.245], ["C", 0.0, 0.3333, 0.245], ["H", 0.1667, 0.6667, 0.2695], ["H", 0.3333, 0.0, 0.2695], ["H", 0.1667, 0.1667, 0.2695], ["H", 0.3333, 0.5, 0.2695], ["H", 0.5, 0.8333, 0.2695], ["H", 0.5, 0.3333, 0.2695], ["H", 0.6667, 0.6667, 0.2695], ["H", 0.8333, 0.0, 0.2695], ["H", 0.6667, 0.1667, 0.2695], ["H", 0.8333, 0.5, 0.2695], ["H", 0.0, 0.8333, 0.2695], ["H", 0.0, 0.3333, 0.2695], ["O", 0.5575, 0.7065, 0.8016], ["O", 0.5448, 0.385, 0.8514], ["Ta", 0.1434, 0.5061, 0.6942], ["O", 0.2068, 0.7727, 0.8061], ["Ta", 0.1942, 0.3519, 0.8154], ["O", 0.003, 0.7052, 0.8451], ["O", 0.6582, 0.3343, 0.965], ["O", 0.3159, 0.6646, 0.6641], ["O", 0.677, 0.2443, 0.7163], ["O", 0.188, 0.4351, 0.9047], ["O", 0.9377, 0.1881, 0.903], ["Ta", 0.7445, 0.8842, 0.8107], ["O", 0.7208, 0.7006, 0.8427], ["N", 0.335, 0.0233, 0.8497], ["Ta", 0.005, 0.3375, 0.9353], ["O", 0.1961, 0.3956, 0.7261], ["O", 0.9914, 0.5055, 0.6648], ["O", 0.6315, 0.477, 0.7903], ["O", 0.8256, 0.6449, 0.6653], ["Hf", 0.0076, 0.5632, 0.8134], ["N", 0.0258, 0.0003, 0.9599], ["O", 0.8672, 0.1327, 0.7337], ["Hf", 0.8732, 0.7178, 0.7515], ["O", 0.2528, 0.672, 0.718], ["O", 0.6367, 0.958, 0.7156], ["O", 0.4933, 0.0082, 0.665], ["Hf", 0.2958, 0.3169, 0.6958], ["O", 0.5125, 0.6227, 0.9038], ["N", 0.9687, 0.4395, 0.721], ["Hf", 0.7353, 0.3809, 0.8832], ["N", 0.749, 0.5452, 0.7217], ["Hf", 0.809, 0.2026, 0.8253], ["Ta", 0.3415, 0.5837, 0.8858], ["Hf", 0.3605, 0.1964, 0.8761], ["O", 0.8664, 0.8557, 0.7858], ["O", 0.0051, 0.4983, 0.9634], ["Hf", 0.6282, 0.0633, 0.7532], ["O", 0.936, 0.4619, 0.909], ["Ta", 0.1626, 0.0021, 0.9345], ["Ta", 0.0256, 0.1201, 0.8705], ["O", 0.0961, 0.2318, 0.7843], ["Ta", 0.4711, 0.9736, 0.8687], ["O", 0.5823, 0.1941, 0.7781], ["O", 0.9225, 0.6166, 0.7832], ["Hf", 0.366, 0.8457, 0.9353], ["O", 0.3388, 0.1532, 0.9611], ["O", 0.3776, 0.3898, 0.7987], ["Ta", 0.8141, 0.4419, 0.6982], ["Hf", 0.6524, 0.6426, 0.9366], ["Hf", 0.9747, 0.6419, 0.9335], ["O", 0.8563, 0.9207, 0.8965], ["N", 0.5167, 0.0147, 0.9612], ["Hf", 0.8988, 0.7734, 0.8711], ["N", 0.3779, 0.0308, 0.9087], ["N", 0.8295, 0.1501, 0.6663], ["O", 0.4682, 0.8465, 0.8387], ["Ta", 0.5371, 0.1825, 0.9365], ["O", 0.8322, 0.6523, 0.9626], ["O", 0.1558, 0.1136, 0.7096], ["Hf", 0.0074, 0.3112, 0.7515], ["O", 0.8497, 0.8437, 0.7149], ["O", 0.3058, 0.7394, 0.8915], ["N", 0.1721, 0.8217, 0.9576], ["O", 0.8461, 0.4082, 0.8442], ["O", 0.6628, 0.3234, 0.6645], ["O", 0.6976, 0.2167, 0.9124], ["Hf", 0.6488, 0.6432, 0.692], ["O", 0.3515, 0.1735, 0.666], ["O", 0.0231, 0.9599, 0.8459], ["O", 0.5301, 0.3227, 0.9064], ["O", 0.063, 0.8088, 0.7349], ["Hf", 0.4507, 0.7948, 0.7], ["O", 0.2216, 0.2305, 0.8472], ["O", 0.048, 0.8202, 0.9071], ["O", 0.5078, 0.6617, 0.7185], ["Hf", 0.0636, 0.9131, 0.6974], ["O", 0.3434, 0.6829, 0.9616], ["Hf", 0.4531, 0.2667, 0.7712], ["O", 0.1578, 0.8519, 0.6653], ["O", 0.1519, 0.3473, 0.9621], ["O", 0.9638, 0.9806, 0.6643], ["N", 0.6861, 0.8292, 0.9572], ["O", 0.4616, 0.868, 0.7652], ["Ta", 0.4944, 0.1541, 0.6944], ["O", 0.6362, 0.1509, 0.856], ["O", 0.1965, 0.528, 0.8011], ["O", 0.2802, 0.0923, 0.7884], ["Ta", 0.814, 0.01, 0.6925], ["O", 0.4221, 0.0025, 0.7206], ["N", 0.4851, 0.4772, 0.6686], ["Ta", 0.5608, 0.5271, 0.8227], ["O", 0.3644, 0.5282, 0.8462], ["O", 0.5685, 0.9275, 0.904], ["Hf", 0.7596, 0.0026, 0.9257], ["O", 0.0237, 0.2817, 0.8444], ["O", 0.9188, 0.348, 0.7911], ["Hf", 0.3779, 0.7425, 0.7987], ["O", 0.4399, 0.274, 0.725], ["N", 0.8551, 0.1808, 0.9591], ["O", 0.823, 0.026, 0.845], ["N", 0.7263, 0.0342, 0.7923], ["O", 0.7848, 0.5925, 0.9026], ["N", 0.1673, 0.1264, 0.9001], ["Hf", 0.1785, 0.9385, 0.8183], ["N", 0.1675, 0.3613, 0.6677], ["O", 0.5107, 0.5011, 0.9633], ["N", 0.6563, 0.8284, 0.6684]]}, "definitions": "The barrier for holes is the channel's valence edge less the insulator's, and that for electrons is the insulator's conduction edge less the channel's. By our own rule, the glass's valence edge passes over one filled level for every 20 anions, which in oxides usually puts it 0.2 to 0.7 eV under the highest, and with nitrogen can put it further. Its conduction edge passes over up to as many empty levels that are spread over fewer than ten atoms.", "run_times": ["r²SCAN and HSE06 on the channel's crystal (8 atoms): 8 s on 16 vCPUs (Intel Xeon).", "melt, quench and vibrations of the glass with PET-MAD, 6 runs (105 atoms): 823 to 2,530 s each on 4 vCPUs (AMD EPYC, Intel Xeon).", "r²SCAN relaxation of the glass in the DFT code, 6 runs (105 atoms): 211 to 1,931 s each on 16 vCPUs (AMD EPYC, Intel Xeon).", "levels of the glass in the DFT code, once with HSE06 and twice with dielectric-dependent PBE0, 6 runs (105 atoms): 334 to 1,585 s each on 16 vCPUs (AMD EPYC, Intel Xeon).", "melt and quench of the insulator on the channel with PET-MAD, 10 runs (275 atoms): 634 to 3,030 s each on 16 vCPUs (AMD EPYC, Intel Xeon).", "r²SCAN relaxation of the stack in the DFT code, 10 runs (371 atoms): 247 to 901 s each on 16 vCPUs (AMD EPYC, Intel Xeon)."]}